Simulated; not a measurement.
{"property": "binding of a point defect to a dislocation", "host": "Si", "host_structure": "diamond-cubic", "dislocation": "perfect screw dislocation", "burgers_vector": "1/2⟨110⟩, 3.85 Å long", "line": "⟨110⟩", "form": "glide set, reconstructed with a double period, which in r²SCAN lies 0.08 eV/Å above the lowest form found", "defect": "interstitial Co", "series": ["Interstitials at the perfect screw dislocation (glide set) in Si, by defect", "Interstitial Co at the dislocations of Si, by dislocation", "Interstitial Co at the perfect screw dislocation (glide set) in diamond-cubic elements, by host"], "definition": "The defect's energy in the perfect crystal less that at its best place found at the core, each over the same cell without it, so that a positive value means attraction. The defect is defined by the atoms added and removed, and may take any shape. The main value has the Fermi level at the middle of each method's own gap, and on each side the charge that HSE06 makes stable there, among those found. The cores' own bands keep their filling.", "cell": "A periodic cell of 576 atoms, 15.4 Å long along the line, has two straight dislocations of opposite sign. Each lies 19 Å from the nearest other, and the cell was strained to cancel its mean stress, except along the line. They were begun undissociated, and the cell is too small for widely split partials. One dislocation takes the defect.", "method": "Plane-wave PAW DFT in our DFT code, at 0 K, with no vibrations or spin–orbit coupling. Every run has a cutoff of 330 eV (the middle of its fade, and below the program's default for many elements) and Gaussian smearing of 0.01 eV. r²SCAN relaxed the structures, at its own lattice. The values in HSE06 and a dielectric-dependent r²SCAN hybrid (8.5% exact exchange, which is 1/ε∞ in r²SCAN) are single points on those. Each supercell's energy follows our DFT code's search for lower electronic states, magnetic ones included. The reference is a perfect supercell of 576 atoms with the same length along the line. Forces are under 0.02 eV/Å, at the k-point (¼, ¼, ¼). Charged cells have Kumagai and Oba's correction, with r²SCAN's static permittivity (a mean of 11.7), and the two cells are aligned by the potential at the atoms farthest from the cores. A charge counts only where our own test finds its carriers bound to the defect, and not spread through the cell or along a core. A carrier that only a hybrid's own relaxation would trap is missed.", "search": "At the core the learned potential PET-OMat made 96 relaxations, from unlike hollows and other places and from random leaps. At each charge of the main search another learned potential relaxed 76 starts. In 176 more in all, the interstitial had changed places with a near atom. DFT relaxed 27 structures: the lowest of those, and at other charges its own lowest, and some for their likeness to the crystal's best. The perfect crystal was searched likewise, with 12 in DFT. At the charge +1 HSE06 prefers a state at the core whose place or spin is like the crystal's, and which lies 0.08 eV above r²SCAN's best in r²SCAN, so every method takes that one.", "known_errors": "This kind of calculation missed its small check against measurements. In Si, r²SCAN binds neutral O 44% and neutral B 90% more strongly than measured, and neutral Au 53% more weakly, though measurements average over sites. A weaker check of sites, mostly against images of nitride alloys, passed with 9 of 10: in eight cases in GaN, AlN and diamond (four from one experiment) r²SCAN puts the solute on the observed side of the core, as its size alone would, and in GaN it picks the dislocation that gathers more Al, but not the one that gathers more Mg. Binding energies in other hosts, and the charge levels, are unchecked. In 15 repeats, a cell with 1.8 times the atoms changed r²SCAN's binding by 0.025 eV (3%) on average, and by up to 0.08 eV (20%) for a charged dopant in GaAs. In 5, a longer line changed it by 0.016 eV (1%) on average. In 29 random cases, two searches from different seeds, one twice as wide and neither with exchanges of atoms, gave main values within 0.05 eV in 25. For a vacancy and an interstitial in SiC they differed by 0.6 and 0.7 eV (19 and 66%). In 6 cases the energy at some charge differed by over 0.1 eV, so the other charges and the levels are less sure. On 67 bindings in 14 semiconductors, r²SCAN in VASP differed by 0.024 eV (2%) on average, and at most by 0.18 eV (43%), for Cu in InP. That leaves out five in which VASP ended in another spin state, and those in which it gave no value. In 58 tests of r²SCAN, PBEsol and RPBE on small cells, these settings gave forces within 0.5% of those at 600 eV with the default cores.", "doubts": ["Some of these results are doubtful; see the notes after them."], "charge": {"at_the_core": 1, "in_the_perfect_crystal": 1}, "binding_energy_eV": {"r²SCAN": 0.1, "HSE06": 0.07, "dielectric-dependent r²SCAN hybrid": 0.08}, "agreement": "All find attraction. They span 0.03 eV, or 36% of their mean size.", "by_charge": {"+3": {"r²SCAN at the core": "leaves holes in a band", "r²SCAN in the perfect crystal": "leaves holes in a band"}, "+1": {"r²SCAN at the core": "9 Si at 2.35–2.77 Å, 2.0 μB", "r²SCAN in the perfect crystal": "10 Si at 2.41–2.73 Å, 2.0 μB", "binding_eV": {"r²SCAN": 0.1, "HSE06": 0.07}}, "0": {"r²SCAN at the core": "7 Si at 2.28–2.57 Å, 1.0 μB", "r²SCAN in the perfect crystal": "10 Si at 2.39–2.72 Å, 1.0 μB", "binding_eV": {"r²SCAN": 0.62, "HSE06": 0.57}}, "−1": {"r²SCAN at the core": "7 Si at 2.24–2.56 Å, 0.0 μB", "r²SCAN in the perfect crystal": "6 Si at 2.27–2.37 Å, 0.0 μB", "binding_eV": {"r²SCAN": 1.06, "HSE06": 1.06}}, "−3": {"r²SCAN at the core": "leaves electrons in a band", "r²SCAN in the perfect crystal": "leaves electrons in a band"}}, "charge_levels": {"about": "Transitions between the charges that count, in eV above the perfect crystal's valence edge, so with no shallow, hydrogen-like ones. HSE06 has only the charges that r²SCAN makes stable in or near its gap, at the core or in the crystal. The core's are given only within the window in which the clean core stays neutral, as judged by the clean array's bands and by opening a bond to trap two carriers.", "r²SCAN": {"crystal's_gap": 0.77, "in_the_perfect_crystal": {"+1/0": 0.55}, "window": [0.21, 0.57], "at_the_core": {"0/−1": 0.37}, "binding_eV_with_the_Fermi_level_at_the_window's_ends": [0.28, 0.82]}, "HSE06": {"crystal's_gap": 1.15, "in_the_perfect_crystal": {"+1/0": 1.13}, "window": [0.22, 0.95], "at_the_core": {"+1/0": 0.63}, "binding_eV_with_the_Fermi_level_at_the_window's_ends": [0.07, 0.39]}}, "by_place": {"about": "r²SCAN's binding at each unlike place that it relaxed, with the charge +1 there and in the perfect crystal. It leaves out 2 where the defect didn't hold that charge or the other dislocation changed, which may be lower.", "columns": ["x from the core's middle (Å)", "y", "the clean site's volume (% over the crystal's)", "nearest atoms", "binding (eV)"], "rows": [[2.9, -4.4, -0.7, "9 Si at 2.35–2.77 Å", 0.1], [-2.0, 1.4, 0.3, "7 Si at 2.21–2.45 Å, with 0 μB, for 2 in the crystal", 0.18], [-2.9, 2.1, 0.4, "10 Si at 2.37–2.94 Å", 0.1], [1.0, 1.6, 1.9, "6 Si at 2.22–2.32 Å", 0.05], [3.6, 2.4, 2.0, "7 Si at 2.25–2.79 Å", 0.01], [-4.2, -1.6, -0.5, "7 Si at 2.22–2.54 Å", 0.01], [-0.6, -4.4, 1.1, "9 Si at 2.34–2.91 Å", -0.01], [0.9, 3.1, 1.8, "6 Si at 2.42–2.91 Å", -0.21]]}, "structures_in_r²SCAN": {"about": "Of the main states. Atoms are given in Å from the guest, with z along the line, and at the core y normal to {111}. The crystal's nearest neighbours are 2.36 Å apart. An interstitial's clean site is the six nearest atoms of the clean cell. A Löwdin charge depends on its basis, and suits only a comparison of the two places.", "clean_core": {"period_ang": 7.7, "in_7.70_ang_of_line": {"rings_of_3_4_5_or_7_atoms": {"5": 4, "7": 8}, "atoms_without_their_four_usual_neighbours": {}}, "shortest_and_longest_bonds_ang": {"Si–Si": [2.29, 2.52]}, "least_and_greatest_bond_angle_deg": [92, 126]}, "at_the_core": {"ang_from_the_core's_middle": 5.3, "clean_site's_Voronoi_volume_percent_over_the_crystal's": -0.7, "electron's_potential_energy_at_the_clean_site_over_the_far_atoms'_eV": 0.0, "nearest_atoms": "9 Si at 2.35–2.77 Å", "host_atoms_that_moved_over_0.3_bonds": 0, "Lowdin_charge_e": 0.76, "moment_added_to_the_cell_muB": 2.0, "guest's_Hirshfeld_moment_muB": 1.6, "charge_correction_eV": 0.06, "atoms": ["Co 0.00 0.00 0.00", "Si -1.09 0.72 1.96", "Si 0.03 -2.40 -0.11", "Si 2.28 0.83 0.25", "Si -1.13 0.91 -1.97", "Si 1.11 1.62 -1.69", "Si -1.08 -1.62 1.82", "Si 2.26 -1.55 0.11", "Si -2.22 1.64 0.02", "Si -1.11 -1.50 -2.04", "Si 1.14 1.60 2.19"]}, "in_the_perfect_crystal": {"nearest_atoms": "10 Si at 2.41–2.73 Å", "host_atoms_that_moved_over_0.3_bonds": 0, "Lowdin_charge_e": 0.77, "moment_added_to_the_cell_muB": 2.0, "guest's_Hirshfeld_moment_muB": 1.61, "charge_correction_eV": 0.06, "atoms": ["Co 0.00 0.00 0.00", "Si 1.14 -0.80 1.97", "Si 1.14 -0.80 -1.97", "Si -2.28 -0.80 0.00", "Si 0.00 2.41 0.00", "Si 2.23 -1.58 0.00", "Si 1.12 1.58 1.93", "Si -2.23 1.58 0.00", "Si -1.12 -1.58 1.93", "Si 1.12 1.58 -1.93", "Si -1.12 -1.58 -1.93"]}}, "notes_on_the_results": {"doubts": ["The main values are for the charge and the state that HSE06 prefers at the core. At that charge r²SCAN's own best binds by 0.08 eV more, and it may prefer another charge, so the methods agree more than they otherwise would.", "With the guest taken out again, the dislocation relaxed up to 0.46 eV below the clean cell in r²SCAN. In every method such a fall is taken off the binding of each state whose core has changed in that way, which the main one's hasn't. A state that is only about halfway there is unsure by the whole fall, and a level includes any difference between its two charges' falls."]}, "run_times": ["r²SCAN relaxation of the host alone in the dipole's cell, with a search for lower electronic states, in our DFT code (576 atoms): 301 s on 32 vCPUs (AMD EPYC).", "a search of a defect's sites and shapes, with the learned potential PET-OMat, 2 runs (576 atoms): 371 to 418 s each on 16 vCPUs (AMD EPYC).", "r²SCAN relaxation of the defect in the dipole's cell, with a search for lower electronic states, in our DFT code, 27 runs (577 atoms): 49 to 134 s each on one H100.", "relaxations with a learned potential, and not DFT, 16 runs (577 atoms): 4 to 16 s each on one shared H100.", "r²SCAN relaxation of the host after the guest has left, in the dipole's cell, with a search for lower electronic states, in our DFT code, 2 runs (576 atoms): 25 s each on one H100.", "HSE06 single point of the defect in the dipole's cell, with a search for lower electronic states, in our DFT code, 4 runs (577 atoms): 84 to 243 s each on one H100.", "HSE06 single point of the host alone in the dipole's cell, with a search for lower electronic states, in our DFT code (576 atoms): 44 s on one H200.", "r²SCAN relaxation of carriers that the clean core traps, in the dipole's cell, with a search for lower electronic states, in our DFT code, 2 runs (576 atoms): 362 to 719 s each on 32 vCPUs (AMD EPYC).", "dielectric-dependent r²SCAN hybrid single point of the defect in the dipole's cell, with a search for lower electronic states, in our DFT code, 2 runs (577 atoms): 97 to 99 s each on one H100.", "dielectric-dependent r²SCAN hybrid single point of the host alone in the dipole's cell, with a search for lower electronic states, in our DFT code (576 atoms): 59 s on one H200.", "r²SCAN relaxation of the host alone in the perfect supercell, with a search for lower electronic states, in our DFT code (576 atoms): 321 s on 32 vCPUs (AMD EPYC).", "r²SCAN relaxation of the defect in the perfect supercell, with a search for lower electronic states, in our DFT code, 12 runs (577 atoms): 973 to 2,432 s each on 32 vCPUs (AMD EPYC, Intel Xeon).", "HSE06 single point of the defect in the perfect supercell, with a search for lower electronic states, in our DFT code, 3 runs (577 atoms): 64 to 257 s each on one H200.", "HSE06 single point of the host alone in the perfect supercell, with a search for lower electronic states, in our DFT code (576 atoms): 47 s on one H100.", "dielectric-dependent r²SCAN hybrid single point of the defect in the perfect supercell, with a search for lower electronic states, in our DFT code (577 atoms): 80 s on one H200.", "dielectric-dependent r²SCAN hybrid single point of the host alone in the perfect supercell, with a search for lower electronic states, in our DFT code (576 atoms): 56 s on one H200."]}